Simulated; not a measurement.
{"formula": "CoSn", "space_group": "P6/mmm", "property": "core-level shift in X-ray photoemission", "of": {"line": "Co 2p", "reference": "CoTe₂, in space group 164"}, "method": {"name": "r²SCAN without spin–orbit coupling, with a core electron lifted to the Fermi level on one atom in a supercell of 36 atoms, and the valence electrons relaxed (ΔSCF). Our own script subtracts the reference crystal's result", "program": "VASP 6.6.1", "known_error": "Our only tests on magnets were ten lines of Fe, Co, Ni, NiO, Co₃Sn₂S₂, CuBi₂O₄ and VN (to which r²SCAN gives moments), of which divalent Cu's lay 1.5 eV below the measured one, and the others from 0.7 below to 0.4 above, while in ionic oxides without moments most lines were about 1 eV too high."}, "notes": ["A positive shift is a higher binding energy than the reference's. The initial-state part is from the level's depth in the ground state, and the screening part is positive where the hole is screened less well than in the reference. Satellites, vibrations and surfaces are left out.", "The level's depth is from the crystal's own cell, and the screening part from two runs of the supercell with the same settings, with the hole and without. There the hole's atom is a species of its own, and the others may have softer PAW files.", "The reference was calculated at its structure as relaxed in r²SCAN+rVV10.", "The remaining notes are on the crystal's structure and ground state.", "r²SCAN puts the magnetic metals Cr, Fe and Co too low in energy beside many of their compounds, so one that has been made can seem unstable, most of all where that element is among its competing phases. r²SCAN puts grey tin, the reference for Sn, about 0.1 eV per atom too far below white tin, the metal (against the real difference in Mehl et al., arXiv:2010.07168). So a metal's formation energy can be about 0.1 eV too high for each Sn atom, as our fit to measured intermetallics also finds, with a wide scatter. That changes its energy above the hull only where elemental Sn is a competing phase.", "r²SCAN can give a metal moments that are too large, or that the real one lacks, and can choose the wrong order."], "caution": "Some of these results are doubtful; see the notes after them.", "values": {"binding_energy_from_the_fermi_level_eV": 777.82, "binding_energy_shift_eV": -0.24, "initial_state_part_eV": 0.39, "screening_part_eV": -0.63, "counted_from": "the Fermi level", "reference_counted_from": "the Fermi level"}, "structure": {"cell": {"a": 5.256, "c": 4.289}, "sites": [["Co", "3f", 0.5, 0, 0], ["Sn", "1a", 0, 0, 0], ["Sn", "2d", "1/3", "2/3", 0.5]], "relaxed_in": "r²SCAN", "starting_structure": "a calculated one from the Materials Project"}, "ground_state": {"method": "r²SCAN", "program": "our DFT code", "energy_above_hull_meV_per_atom": 52, "magnetic_order": "antiferromagnetic"}, "notes_on_the_results": {"notes": ["The spins were started in the crystal's antiferromagnetic order. The reference, CoTe₂, is calculated with no moments allowed, so any shift includes what the moments themselves do. The calculated moment on Co, if it is real, would split the line into a multiplet. That is left out, since the level is averaged over both spins, so a spectrum's tallest peak may lie elsewhere. The hole changes its atom's valence moment from 1.1 to 0.0 μB. A real line then has satellites, and this is the energy of its best screened part.", "The remaining notes are on the crystal's structure and ground state.", "Learned potentials relaxed some other structures of this formula and put them higher, and DFT didn't calculate them, so one may still be lower.", "A non-collinear magnetic order, of which none was calculated, is likely to be lower.", "In its magnetic order, a distortion strains the crystal by up to 1.6% and shifts atoms by up to 0.02 Å, which is averaged out in the structure that is given."]}, "run_times": {"this_property": ["VASP, r²SCAN ground state with its core levels, 2 runs: 1.9 min (3 atoms, 3,600 k-points) and 25 min (12 atoms, 480 k-points, spin-polarised) on 16 vCPUs (AMD EPYC).", "VASP, r²SCAN ΔSCF core-level binding energy from a ground state and a core-hole run, 2 runs: 18 min (54 atoms, 25 k-points) and 52 min (36 atoms, 36 k-points, spin-polarised) on 16 vCPUs (AMD EPYC).", "Together these used 26 vCPU-hours.", "Its runs, timed or not, include those on its reference."]}}